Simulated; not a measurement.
{"formula": "Sm2Cr2Fe15", "space_group": "R-3m", "property": "orbital make-up of the electronic states", "method": {"name": "r²SCAN, with Löwdin's projections of the states", "program": "our DFT code", "known_error": "In our tests on 61 crystals, our DFT code and VASP agreed within 0.05 eV on a centre and 1 point on a share nine times in ten, but another choice of orbitals often changes a share by 10 to 60% of itself, and typically moves a centre by 0.1 eV, or by 0.3 for an early metal's d and 0.7 for a metal's p."}, "notes": ["Our DFT code projects the states on free atoms' orbitals, made orthogonal by Löwdin's method, and our own script averages over energy, so counts and shares are approximate.", "A shell's centre is the mean energy of the middle 80% of its filled states, over all its element's atoms, and its marks are the means around their 10% and 90% points. Its count includes its share of the bonds, so a formally empty shell has one too.", "Energies are from the Fermi level, and states are counted down to −12 eV, or −17 for Sm 5d and Cr 3d. A shell may have gaps between its marks, so its centre is a mean and needn't be a level. Weight in a distant band can pull a mark far out, and the centre too.", "Densities of states are of both spins, and are converged to about 5%, except beside narrow peaks and in dips. Those at the Fermi level are averaged over about 0.1 eV, so beside a steep edge they take in its tail.", "The rest of the states lies in shells that aren't named, such as most elements' outer s, or in no orbital, as between the atoms. Most metals' empty p shells aren't projected on, so their neighbours' counts and shares take in part of that weight.", "The d shell of Sm is wide enough to take in part of the neighbours' states, so its weight in the filled states and at the Fermi level can be too high.", "The remaining notes are on the crystal's structure and ground state.", "Sm is calculated as trivalent, with its 4f electrons held in the core, so their moment and levels are left out. Its PAW file is pslibrary's, regenerated with an added f projector that was set by agreement with VASP.", "r²SCAN puts the magnetic metals Cr, Fe and Co too low in energy beside many of their compounds, so one that has been made can seem unstable, most of all where that element is among its competing phases.", "r²SCAN can give a metal moments that are too large, or that the real one lacks, and can choose the wrong order."], "caution": "The crystal's structure or ground state is in some doubt; see the notes after the results.", "structure": {"cell": {"a": 8.602, "c": 12.393}, "sites": [["Sm", "6c", 0, 0, 0.3393], ["Cr", "6c", 0, 0, 0.0789], ["Fe", "9d", 0.5, 0, 0.5], ["Fe", "18f", 0.3008, 0, 0], ["Fe", "18h", 0.1659, 0.8341, 0.1738]], "relaxed_in": "r²SCAN", "starting_structure": "a calculated one from the Materials Project"}, "values": {"filled_shells": {"Sm 5d": {"electrons_per_atom": 2.5, "centre_eV": -2.34, "lower_mark_eV": -4.7, "upper_mark_eV": -0.6}, "Cr 3d": {"electrons_per_atom": 5.2, "centre_eV": -2.12, "lower_mark_eV": -4.1, "upper_mark_eV": -0.6}, "Fe 3d": {"electrons_per_atom": 6.7, "centre_eV": -2.57, "lower_mark_eV": -4.4, "upper_mark_eV": -0.8}}, "states_at_the_fermi_level_per_eV_per_atom": 0.61, "mean_states_per_eV_per_atom_in_ranges_from_the_fermi_level": {"−1.5 to 0 eV": 1.2, "−0.3 to 0 eV": 0.67, "0 to 0.3 eV": 0.71, "0 to 1.5 eV": 0.84}, "shares_at_the_fermi_level_percent": {"Fe 3d": 63, "Cr 3d": 15, "Sm 5d": 6, "the rest": 16}, "states_at_the_fermi_level_per_eV_per_atom_of_its_element": {"Sm 5d": 0.34, "Cr 3d": 0.85, "Fe 3d": 0.48}}, "ground_state": {"method": "r²SCAN", "program": "our DFT code", "energy_above_hull_meV_per_atom": 106, "magnetic_order_without_4f_moments": "ferrimagnetic"}, "notes_on_the_results": {"notes": ["Within 1.5 eV of the Fermi level the density of states, per eV and atom and averaged over about 0.1 eV, is highest (1.93) at the lower end of that range. Within 1.5 eV of the Fermi level it is lowest (0.55) at −0.10 eV.", "The remaining notes are on the crystal's structure and ground state.", "The search of magnetic orders also led to another form, with space group R-3m and 14.20 Å³ per atom, which is 7 meV per atom lower, and which the energy above the hull doesn't count."]}, "run_times": {"this_property": ["Our DFT code, r²SCAN single point with density of states (19 atoms, 6×6×6 k-mesh, 11×11×11 k-mesh for the density of states, spin-polarised): 2.1 min on 16 vCPUs (AMD EPYC)."]}}